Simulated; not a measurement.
{"formula": "BaAg2GeSe2S2", "space_group": "C2", "property": "phonon spectrum", "method": {"name": "harmonic phonons by finite displacements in r²SCAN+rVV10", "program": "The DFT code for the forces and phonopy 4.13 for the dynamical matrices, with our own scripts for the force constants, their interpolation and the sums", "known_error": "In our tests of r²SCAN on insulators without moments, the highest optical frequency at Γ, without any longitudinal shift, was typically 1.3% from the measured one (91 crystals) and the entropy at 298 K 1.2% (62), with nine in ten within about 6 and 4%, but one soft polar mode was 30% too low. Those tests had phonopy's usual interpolation, and not this one, which hasn't been tested against measurement. It's least sure for the softest sound waves, which it can make too stiff or too soft, and so for the displacements, above all in layers, chains or molecules."}, "notes": ["The force constants are from frozen waves at 6 distinct wavevectors, on a superlattice that is at least 12 Å across.", "The LO–TO splitting is from Born charges and ε∞ found by perturbation theory with r²SCAN.", "The optical frequencies at Γ are without the shift of the longitudinal modes.", "The sums over the modes are given whether or not the crystal survives to each temperature, and leave out anharmonicity and thermal expansion.", "An instability between the calculated wavevectors could be missed, as could a weak one to a uniform strain.", "The Debye temperature is that of a Debye spectrum with the same mean frequency, and can lie far from the usual one, which rests on the sound waves.", "Wavevectors q are in the reciprocal axes of the conventional cell.", "The remaining notes are on the crystal's structure and ground state.", "r²SCAN+rVV10 puts Cu's and Ag's filled d levels too high, so such a compound's gap is typically 0.6 to 1.1 eV too narrow, and can close."], "structure": {"cell": {"a": 10.651, "b": 7.109, "c": 6.9, "beta": 130.51}, "sites": [["Ag", "4c", 0.1905, 0, 0.1749], ["Ba", "2a", 0, 0.4958, 0], ["Ge", "2b", 0, 0.0167, 0.5], ["Se", "4c", 0.1592, 0.8143, 0.4641], ["S", "4c", 0.16, 0.1948, 0.8474]], "relaxed_in": "r²SCAN+rVV10", "starting_structure": "a calculated one from the Open Quantum Materials Database"}, "values": {"has_imaginary_modes": false, "highest_frequency_cm-1": 397, "optical_frequencies_at_gamma_cm-1": [39, 47, 50, 51, 57, 72, 94, 99, 124, 124, 144, 156, 159, 173, 185, 247, 248, 254, 274, 369, 379], "highest_longitudinal_frequency_at_gamma_cm-1": 397, "frequencies_at_zone_boundary_cm-1": {"q = (1, 0, 0)": [31, 38, 40, 55, 56, 67, 73, 74, 82, 107, 107, 110, 115, 121, 152, 164, 178, 185, 239, 246, 271, 287, 372, 385], "q = (1/2, 1/2, 1/2)": [32, 38, 40, 44, 48, 50, 70, 75, 81, 89, 106, 107, 123, 126, 161, 172, 176, 180, 239, 248, 263, 283, 369, 384], "q = (1/2, 1/2, 0)": [33, 41, 45, 48, 54, 58, 60, 64, 86, 96, 98, 108, 125, 139, 150, 160, 180, 186, 238, 252, 261, 282, 372, 384], "q = (0, 0, 1/2)": [35, 43, 44, 49, 52, 58, 73, 74, 80, 89, 96, 111, 113, 127, 162, 171, 174, 178, 240, 249, 263, 276, 372, 389], "q = (1, 0, 1/2)": [37, 41, 47, 48, 49, 51, 71, 75, 82, 85, 92, 113, 120, 128, 159, 174, 177, 189, 232, 248, 272, 292, 367, 379]}, "dispersion_cm-1": {"(ζ, 0, 0)": {"ζ = 0": [0, 0, 0, 39, 47, 50, 52, 57, 72, 94, 107, 124, 128, 145, 156, 159, 173, 201, 247, 248, 254, 282, 369, 388], "ζ = 1/4*": [17, 20, 29, 43, 47, 50, 54, 57, 76, 94, 102, 119, 129, 144, 152, 160, 175, 200, 245, 248, 257, 282, 370, 387], "ζ = 1/2*": [29, 34, 36, 48, 52, 54, 59, 75, 81, 90, 101, 115, 124, 137, 150, 161, 178, 194, 242, 247, 264, 284, 370, 386], "ζ = 3/4*": [33, 36, 39, 52, 55, 62, 70, 78, 82, 96, 109, 111, 117, 126, 151, 163, 179, 188, 240, 247, 269, 286, 371, 385], "ζ = 1": [31, 38, 40, 55, 56, 67, 73, 74, 82, 107, 107, 110, 115, 121, 152, 164, 178, 185, 239, 246, 271, 287, 372, 385]}, "(0, ζ, 0)": {"ζ = 0": [0, 0, 0, 39, 48, 50, 51, 57, 85, 97, 99, 124, 131, 144, 157, 159, 176, 185, 247, 247, 265, 274, 379, 382], "ζ = 1/4*": [22, 24, 37, 42, 48, 51, 54, 57, 81, 96, 98, 124, 127, 143, 156, 158, 177, 184, 246, 246, 266, 276, 379, 380], "ζ = 1/2*": [34, 39, 44, 47, 53, 58, 62, 70, 79, 95, 96, 118, 123, 138, 150, 161, 181, 181, 242, 245, 269, 280, 376, 381], "ζ = 3/4*": [33, 41, 42, 50, 53, 65, 70, 76, 82, 100, 105, 111, 118, 127, 150, 163, 179, 184, 240, 245, 271, 284, 373, 384], "ζ = 1": [31, 38, 40, 55, 56, 67, 73, 74, 82, 107, 107, 110, 115, 121, 152, 164, 178, 185, 239, 246, 271, 287, 372, 385]}, "(0, 0, ζ)": {"ζ = 0": [0, 0, 0, 39, 47, 50, 52, 59, 72, 94, 100, 124, 133, 146, 156, 159, 173, 189, 247, 251, 254, 275, 369, 397], "ζ = 1/8*": [15, 17, 29, 42, 47, 51, 54, 59, 72, 92, 99, 122, 131, 139, 159, 161, 175, 188, 247, 249, 257, 275, 370, 396], "ζ = 1/4*": [27, 30, 45, 47, 52, 56, 60, 65, 71, 88, 97, 118, 126, 130, 160, 164, 177, 185, 244, 249, 260, 275, 370, 393], "ζ = 3/8*": [33, 39, 45, 48, 55, 60, 66, 72, 80, 86, 94, 113, 119, 126, 162, 168, 176, 180, 241, 249, 262, 276, 372, 391], "ζ = 1/2": [35, 43, 44, 49, 52, 58, 73, 74, 80, 89, 96, 111, 113, 127, 162, 171, 174, 178, 240, 249, 263, 276, 372, 389]}}, "density_of_states": {"bin_width_cm-1": 20, "percent_of_modes": [0, 8, 17, 10, 9, 7, 7, 4, 9, 4, 0, 3, 6, 5, 3, 0, 0, 0, 4, 4]}, "mean_frequency_cm-1": 146, "mean_frequency_by_element_cm-1": {"Ag": 72, "Ba": 81, "Ge": 207, "Se": 140, "S": 231}, "debye_temperature_of_the_mean_frequency_K": 281, "widest_gap_cm-1": 74, "branch_groups": [{"branches": 18, "range_cm-1": [0, 201], "kinetic_energy_percent": {"Ag": 32, "Se": 27, "Ba": 17, "S": 16}}, {"branches": 4, "range_cm-1": [230, 293], "kinetic_energy_percent": {"S": 44, "Se": 26, "Ge": 22}}, {"branches": 2, "range_cm-1": [367, 397], "kinetic_energy_percent": {"S": 72, "Ge": 28}}], "zero_point_energy_meV_per_atom": 27.2, "vibrational_free_energy_meV_per_atom": {"50 K": 26, "100 K": 19, "200 K": -7, "298 K": -44, "600 K": -200, "1000 K": -467}, "vibrational_entropy_J_per_K_mol_atoms": {"50 K": 7.8, "100 K": 17.7, "200 K": 31.5, "298 K": 40.7, "600 K": 57.6, "1000 K": 70.2}, "isochoric_heat_capacity_J_per_K_mol_atoms": {"50 K": 10.9, "100 K": 17.4, "200 K": 22.1, "298 K": 23.5, "600 K": 24.6, "1000 K": 24.8}, "isochoric_specific_heat_at_298_K_J_per_g_K": 0.291, "mean_on_site_force_constant_N_per_m": {"Ag": 52, "Ba": 61, "Ge": 238, "Se": 113, "S": 119}, "rms_displacement_along_one_axis_at_298_K_Å": {"Ag": 0.17, "Ba": 0.116, "Ge": 0.101, "Se": 0.114, "S": 0.116}, "rms_displacement_along_one_axis_at_0_K_Å": {"Ag": 0.055, "Ba": 0.042, "Ge": 0.042, "Se": 0.046, "S": 0.055}, "rms_displacement_by_axis_at_298_K_Å": {"Ag": {"a": 0.172, "b": 0.168, "c": 0.137}, "Ba": {"a": 0.12, "b": 0.114, "c": 0.126}, "Ge": {"a": 0.102, "b": 0.101, "c": 0.095}, "Se": {"a": 0.117, "b": 0.113, "c": 0.108}, "S": {"a": 0.122, "b": 0.112, "c": 0.108}}}, "ground_state": {"method": "r²SCAN+rVV10", "program": "dft", "energy_above_hull_meV_per_atom": 4, "magnetic_order": "none"}, "notes_on_the_results": {"notes": ["For the interpolation, each force constant, apart from the dipoles' part, which is summed by Ewald's method, is shared among its pair's periodic images, with weights that fall as the seventh power of their distance, and the shares are then adjusted to meet Born and Huang's conditions of rotational invariance and zero stress. That leaves the modes at the superlattice's own wavevectors as they were calculated.", "The zone's boundary is listed only where a wave doubles the cell. The softest mode there has 99% of its kinetic energy on Ag. Ag moves furthest.", "The dispersion's lines are in the reciprocal axes of the conventional cell, and run from Γ up to the wave that doubles the primitive cell. A point with * is interpolated, which is least sure for the lowest branches, and can make a real mode imaginary, or an imaginary one real. At ζ = 0 the longitudinal modes have their shift for that direction."]}, "run_times": {"this_property": ["r²SCAN+rVV10 single point, 114 runs: from 11 s (8 atoms, 288 k-points) to 45 s (16 atoms, 144 k-points) on 16 vCPUs, summing to 49 min.", "r²SCAN DFPT permittivity and Born charges with their ground state (8 atoms, 192 k-points, further k-points of its own for the field's response): 59 s on 16 vCPUs (AMD EPYC).", "phonopy, phonon spectrum and thermal properties from given force constants (8 atoms): 3 s on 4 vCPUs (AMD EPYC).", "phonopy, phonon spectrum and thermal properties from given force constants (8 atoms): 21 s on 1 vCPU (Intel Xeon).", "phonopy, phonon density of states from given force constants (8 atoms): 9 s on 1 vCPU (Intel Xeon).", "phonopy, phonon dispersion from given force constants (8 atoms): 1 s on 1 vCPU (Intel Xeon).", "Together these used 13 vCPU-hours."]}}